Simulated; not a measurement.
{"formula": "Ag2Ta3TeS6", "space_group": "Amm2", "property": "orbital make-up of the electronic states", "method": {"name": "r²SCAN, with Löwdin's projections of the states", "program": "our DFT code", "known_error": "In our tests on 61 crystals, our DFT code and VASP agreed within 0.05 eV on a centre and 1 point on a share nine times in ten, but another choice of orbitals often changes a share by 10 to 60% of itself, and typically moves a centre by 0.1 eV, or by 0.3 for an early metal's d and 0.7 for a metal's p."}, "notes": ["Our DFT code projects the states on free atoms' orbitals, made orthogonal by Löwdin's method, and our own script averages over energy, so counts and shares are approximate.", "A shell's centre is the mean energy of the middle 80% of its filled states, over all its element's atoms, and its marks are the means around their 10% and 90% points. Its count includes its share of the bonds, so a formally empty shell has one too.", "Energies are from the Fermi level, and states are counted down to −12 eV, or −17 for Ta 5d, Te 5s, Te 5p and S 3p. A shell may have gaps between its marks, so its centre is a mean and needn't be a level. Weight in a distant band can pull a mark far out, and the centre too.", "Densities of states are of both spins, and are converged to about 5%, except beside narrow peaks and in dips. Those at the Fermi level are averaged over about 0.1 eV, so beside a steep edge they take in its tail.", "The rest of the states lies in shells that aren't named, such as most elements' outer s, or in no orbital, as between the atoms. Most metals' empty p shells aren't projected on, so their neighbours' counts and shares take in part of that weight.", "These states are calculated without spin–orbit coupling, which would split Ta 5d and Te 5p."], "values": {"filled_shells": {"Ag 4d": {"electrons_per_atom": 9.9, "centre_eV": -3.89, "lower_mark_eV": -4.9, "upper_mark_eV": -2.7}, "Ta 5d": {"electrons_per_atom": 4.0, "centre_eV": null, "lower_mark_eV": null, "upper_mark_eV": -0.3}, "Te 5s": {"electrons_per_atom": 1.9, "centre_eV": -10.99, "lower_mark_eV": -13.3, "upper_mark_eV": -5.7}, "Te 5p": {"electrons_per_atom": 4.2, "centre_eV": -2.8, "lower_mark_eV": -6.3, "upper_mark_eV": -0.8}, "S 3p": {"electrons_per_atom": 4.5, "centre_eV": -4.06, "lower_mark_eV": -6.3, "upper_mark_eV": -2.0}}, "states_at_the_fermi_level_per_eV_per_atom": 0.28, "mean_states_per_eV_per_atom_in_ranges_from_the_fermi_level": {"−1.5 to 0 eV": 0.42, "−0.3 to 0 eV": 0.41, "0 to 0.3 eV": 0.21, "0 to 1.5 eV": 0.086}, "shares_at_the_fermi_level_percent": {"Ta 5d": 65, "S 3p": 17, "Te 5p": 6, "Ag 4d": 2, "Te 5s": 1, "the rest": 9}, "states_at_the_fermi_level_per_eV_per_atom_of_its_element": {"Ag 4d": 0.033, "Ta 5d": 0.74, "Te 5s": 0.045, "Te 5p": 0.19, "S 3p": 0.095}}, "structure": {"cell": {"a": 8.273, "b": 9.919, "c": 5.74}, "sites": [["Ag", "4d", 0, 0.1746, 0], ["Ta", "2b", 0.5, 0, 0.0987], ["Ta", "4e", 0.5, 0.1691, 0.6068], ["Te", "2a", 0, 0, 0.4316], ["S", "4c", 0.3181, 0, 0.436], ["S", "8f", 0.309, 0.1668, 0.9381]], "relaxed_in": "r²SCAN", "starting_structure": "a calculated one, made by putting other elements into a structure from the Materials Project or the Crystallography Open Database and relaxing it with the learned potential PET-OMat"}, "ground_state": {"method": "r²SCAN", "program": "our DFT code", "energy_above_hull_meV_per_atom": 0, "magnetic_order": "none"}, "notes_on_the_results": {"notes": ["Part of Ta 5d lies far down, among the s bands, which pull its lower mark down to −9.8 eV, and can pull its centre too, which comes out at −3.22 eV, so neither is given as a value.", "Within 1.5 eV of the Fermi level the density of states, per eV and atom and averaged over about 0.1 eV, is highest (0.73) at −0.45 eV. It stays above half of that from −0.72 to −0.08 eV. Unaveraged, it is under 0.002, as in a gap or a very light band, from about +0.54 to +0.99 eV.", "The remaining notes are on the crystal's structure and ground state.", "The ground state's Fermi level lies about 0.5 eV below a gap of about 0.5 eV, with 1 hole between them for every 12 atoms."]}, "run_times": {"this_property": ["Our DFT code, r²SCAN single point with density of states (12 atoms, 245 k-points, 1,352-point k-mesh for the density of states): 49 s on 16 vCPUs (AMD EPYC)."]}}